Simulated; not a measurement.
{"formula": "Ca2NiO4", "space_group": "I4/mmm", "property": "magnetic moments under pressure", "method": {"name": "r²SCAN+U (U = 2.4 eV on Ni), from cells of slightly less and more volume with the shape and atoms relaxed, at 0 K", "program": "dft", "known_error": "In our tests of r²SCAN on three strongly magnetic metals, the net moment's fall with pressure was within 12% of the measured one in two of them, but three times too small in YFe₂, and in 29 crystals whose d ln m/d ln V was 1 or more, another meta-GGA found no magnetic order in half, and typically differed by a factor of two in the rest."}, "notes": ["The remaining notes are on the crystal's structure and ground state.", "r²SCAN+U can choose the wrong magnetic order, or give one to a crystal that really has none."], "caution": "The crystal's structure or ground state is in some doubt; see the notes after the results.", "values": {"log_moment_slope_with_log_volume": 3.0, "hydrostatic_bulk_modulus_GPa": 134}, "structure": {"cell": {"a": 3.719, "c": 11.593}, "sites": [["Ca", "4e", 0, 0, 0.3592], ["Ni", "2a", 0, 0, 0], ["O", "4c", 0, 0.5, 0], ["O", "4e", 0, 0, 0.1629]], "relaxed_in": "r²SCAN+U (U = 2.4 eV on Ni)", "starting_structure": "a calculated one from the Open Quantum Materials Database"}, "ground_state": {"method": "r²SCAN+U", "program": "dft", "energy_above_hull_meV_per_atom": 70, "magnetic_order": "ferrimagnetic"}, "notes_on_the_results": {"notes": ["With 2% less and more volume (steps of 0.02 in ln V), and the shape and atoms relaxed, in the same magnetic order, the pressure changes by +2.77 and −2.58 GPa, which is a bulk modulus of 134 GPa. Each 1% of volume changes a by 0.37% and c by 0.25%.", "The integral of the spin density's size, which is 0.22 μB per atom, changes by −6.44% when squeezed and by +5.55% when stretched, so d ln m/d ln V is 3.00.", "The remaining notes are on the crystal's structure and ground state.", "Another structure of this formula, one built by analogy with a form of Ca₂MnO₄, in space group I4_1/acd, lies 17 meV per atom below the crystal.", "The crystal comes out as a metal with its U, which suits insulators: a U favours moments, and an order of charges or orbitals that would open a gap can be missed."]}, "run_times": {"this_property": ["r²SCAN+U relaxation in a fixed cell, 7 runs (7 atoms, 1,125 k-points, spin-polarised): from 8 s (2 steps) to 25 s (4 steps) on 16 vCPUs (AMD EPYC), summing to 1.7 min."]}}